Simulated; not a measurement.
{"formula": "Ca2LaRuO6", "space_group": "Pc", "property": "magnetic ordering temperature, exchange couplings and magnons", "method": {"name": "r²SCAN fit to collinear orders' energies, with a classical Monte Carlo", "program": "The DFT code and UppASD 6.0.2", "known_error": "On insulators in our tests, it came within a quarter of the measured ordering temperature for 8 of 17, and was mostly too high."}, "notes": ["These values belong to the calculated collinear order, which may well not be the real one, and another order would have others.", "The couplings are from the energies of collinear orders, with the relaxed crystal held. 21 runs were made, in cells of up to 40 atoms. The k-meshes have 16 to 36 points.", "The model leaves out anisotropy, which can hold a collinear order against a small gain.", "The Curie–Weiss temperature is much rougher than an ordering temperature, and can have the wrong sign where couplings compete.", "A coupling's neighbours are the number of such pairs that an atom of its first site has, on average.", "With the same couplings, quantum spins S would have mean-field and Curie–Weiss temperatures (S + 1)/S times as large as these classical ones.", "The remaining notes are on the crystal's structure and ground state.", "r²SCAN can choose the wrong magnetic order, or give one to a crystal that really has none."], "caution": "Some of these results are doubtful; see the notes after them.", "structure": {"cell": {"a": 5.603, "b": 5.854, "c": 9.805, "beta": 124.66}, "sites": [["Ca", "2a", 0, 0.1905, 0], ["Ca", "2a", 0.2649, 0.2467, 0.7475], ["La", "2a", 0.5256, 0.305, 0.4938], ["Ru", "2a", 0.7631, 0.2497, 0.2453], ["O", "2a", 0.0978, 0.2018, 0.4751], ["O", "2a", 0.423, 0.2932, 0.0181], ["O", "2a", 0.5323, 0.0679, 0.2967], ["O", "2a", 0.6549, 0.4703, 0.8099], ["O", "2a", 0.8767, 0.0264, 0.6816], ["O", "2a", 0.9968, 0.4298, 0.1947]], "relaxed_in": "r²SCAN", "starting_structure": "a calculated one from the Materials Project"}, "values": {"neel_temperature_K": null, "mean_field_temperature_K": null, "curie_weiss_temperature_K": -88, "model_keeps_the_order": false, "magnon_bandwidth_meV": null, "mean_spins_with_what_they_induce_μB": {"Ru": 3.0}, "chief_couplings": [{"pair": "Ru–Ru", "distance_Å": 5.6, "neighbours": 2, "spins": "opposed", "J_meV": -1.07}, {"pair": "Ru–Ru", "distance_Å": 5.72, "neighbours": 4, "spins": "half opposed", "J_meV": -2.45}, {"pair": "Ru–Ru", "distance_Å": 5.72, "neighbours": 4, "spins": "half opposed", "J_meV": -1.11}, {"pair": "Ru–Ru", "distance_Å": 5.85, "neighbours": 2, "spins": "opposed", "J_meV": -2.61}, {"pair": "Ru–Ru", "distance_Å": 8.07, "neighbours": 2, "spins": "opposed", "J_meV": -0.1}, {"pair": "Ru–Ru", "distance_Å": 8.1, "neighbours": 2, "spins": "parallel", "J_meV": -0.43}]}, "ground_state": {"method": "r²SCAN", "program": "dft", "energy_above_hull_meV_per_atom": 0, "magnetic_order": "antiferromagnetic"}, "notes_on_the_results": {"notes": ["They are fitted to E = −Σ J e·e over pairs of unit vectors, so a positive J favours parallel spins. There are 8 couplings, out to 8.1 Å, which take in those of longer bonds. The fit misses the energies by 0.06 meV per spin, where those energies span 15 meV per spin.", "All of one atom's couplings add up to: Ru +6.76 meV. In such a sum each counts as positive where it favours this order. In the model, parallel spins lie 15 meV per spin above this order, with the structure held.", "Cooled in UppASD, the model ends in a spiral or canted state, 0.58 meV per spin below this order. That gain is 14.7% of the cooled state's energy. In that state the Ru–Ru pairs at 5.72 Å that are parallel in this order have a mean cosine of −0.50, and the Ru–Ru pairs at 5.72 Å that are opposed in this order have a mean cosine of −0.51.", "In a classical Monte Carlo (UppASD) the cooled state orders at 11 K, against 30 K in mean field. Since that state isn't the collinear order that was calculated, neither of its temperatures is given as a value.", "The remaining notes are on the crystal's structure and ground state.", "Without a U, the gap in r²SCAN of a compound with moments on an open d shell can be several times too narrow.", "The ground state leaves out spin–orbit coupling, which is strong on Ru, and can change or remove the moments, and with them the order and any gap."]}, "run_times": {"this_property": ["r²SCAN single point, 20 runs (spin-polarised): from 11 s (40 atoms, 16 k-points) to 41 s (40 atoms, 18 k-points) on 16 vCPUs (AMD EPYC), summing to 7.9 min.", "r²SCAN single point (20 atoms, 36 k-points, spin-polarised): 52 s on 4 vCPUs (AMD EPYC).", "UppASD, classical Heisenberg Monte Carlo temperature scan with the model's ground state (4 spins and 32 couplings per cell, supercells of some thousands of spins): 31 s on 16 vCPUs (Intel Xeon).", "Together these used 2.3 vCPU-hours."]}}